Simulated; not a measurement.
{"formula": "La2RhIr3Ga4", "space_group": "P-4m2", "property": "electric field gradients and quadrupole couplings", "method": {"name": "r²SCAN", "program": "dft", "known_error": "These runs use's own PAW data, which differ from the ground state's."}, "notes": ["The gradients are for atoms at rest. Vzz is the tensor's principal value of largest size. A coupling is the size of eQVzz/h, for the isotope's tabulated quadrupole moment Q (Stone, IAEA, INDC(NDS)-0833, 2021). A site's number counts its element's sites in the structure's order.", "Spin–orbit coupling is left out, which can move the gradients at and beside Ir. In our tests it moved some heavy elements' by next to nothing, and Bi's in Bi₂Se₃ by over half."], "caution": "Some of these results are doubtful; see the notes after them.", "values": {"sites": {"La": {"Vzz_1e21_V_per_m2": -1.64, "asymmetry": 0.26, "isotope": "139La", "quadrupole_coupling_size_MHz": 8.15, "highest_NQR_line_MHz": 1.73}, "Rh": {"Vzz_1e21_V_per_m2": 11.0, "asymmetry": 0.0}, "Ir1": {"Vzz_1e21_V_per_m2": 29.5, "asymmetry": 0.0, "Vzz_axis": "along c", "isotope": "191Ir", "quadrupole_coupling_size_MHz": 583, "highest_NQR_line_MHz": 291}, "Ir2": {"Vzz_1e21_V_per_m2": -14.1, "asymmetry": 0.01, "Vzz_axis": "along c (towards a neighbouring Ga)", "isotope": "191Ir", "quadrupole_coupling_size_MHz": 278, "highest_NQR_line_MHz": 139}, "Ga1": {"Vzz_1e21_V_per_m2": -1.15, "asymmetry": 0.0, "isotope": "69Ga", "quadrupole_coupling_size_MHz": 4.74, "highest_NQR_line_MHz": 2.37}, "Ga2": {"Vzz_1e21_V_per_m2": -1.07, "asymmetry": 0.0, "isotope": "69Ga", "quadrupole_coupling_size_MHz": 4.42, "highest_NQR_line_MHz": 2.21}, "Ga3": {"Vzz_1e21_V_per_m2": -4.02, "asymmetry": 0.77, "isotope": "69Ga", "quadrupole_coupling_size_MHz": 16.6, "highest_NQR_line_MHz": 9.08}}}, "structure": {"cell": {"a": 4.321, "c": 10.127}, "sites": [["La", "2g", 0, 0.5, 0.2403], ["Rh", "1a", 0, 0, 0], ["Ir", "1b", 0.5, 0.5, 0], ["Ir", "2g", 0, 0.5, 0.6302], ["Ga", "1c", 0.5, 0.5, 0.5], ["Ga", "1d", 0, 0, 0.5], ["Ga", "2g", 0, 0.5, 0.8782]], "relaxed_in": "r²SCAN", "starting_structure": "a calculated one from the Alexandria database"}, "ground_state": {"method": "r²SCAN", "program": "dft", "energy_above_hull_meV_per_atom": 0, "magnetic_order": "none"}, "notes_on_the_results": {"notes": ["By Löwdin's projections in the DFT code, Ir1's d orbitals hold 8.10 electrons, and dxy + dx²−y² − (dxz + dyz)/2 − dz² is −0.15, with z along the axis of Vzz; Ir2's d orbitals hold 8.18 electrons, and dxy + dx²−y² − (dxz + dyz)/2 − dz² is 0.00, with z along the axis of Vzz. These counts move charge from anions to cations, so they compare only between sites with like neighbours, and to about 0.03 electron. A positive imbalance makes Vzz more positive, but uneven p orbitals, which aren't counted, often outweigh it.", "The gradient at Ir1 and Ir2 is less sure than the known error says.", "At La, Rh, Ga1, Ga2 and Ga3, a coarser mesh of k-points may change the gradient by up to a quarter, or by 0.04 × 10²¹ V/m² where it is small."]}, "run_times": {"this_property": ["r²SCAN single point with electric field gradients (10 atoms, 2,048 k-points): 1.9 min on 4 vCPUs (Intel Xeon).", "r²SCAN single point with electric field gradients on a coarser k-mesh as a check (10 atoms, 968 k-points): 78 s on 4 vCPUs (Intel Xeon).", "r²SCAN single point (10 atoms, 486 k-points): 27 s on 4 vCPUs (AMD EPYC).", "Together these used 14 vCPU-minutes."]}}